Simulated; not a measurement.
{"what": "The passage of one Mn atom through monolayer 1H-WS₂ with a vacancy of one W and three of its S neighbours (cut from the upper face).", "series": ["Metals through monolayer 1H-WS₂ with a vacancy of one W and three of its S neighbours (cut from the upper face) (the metal changes)", "Mn through openings in monolayer 1H-WS₂ (the opening changes)"], "method": "Plane-wave PAW DFT in our DFT code, with a smooth cutoff about 480 eV, Gaussian smearing of 0.01 eV, a dipole correction and a search for lower electronic states at each minimum and top. Structures, and every value that names no other method, are from r²SCAN+rVV10 on Γ alone, at its own lattice constant. The values of HSE06+rVV10, rev-vdW-DF2, RPBE are single points at those structures, and not their own minima or saddles. HSE06's rVV10 has our DFT code's own fitted damping. RPBE has no dispersion. Each value under energies includes the change that r²SCAN+rVV10 gave on a Γ-centred 3×3 k-mesh. The periodic cell is neutral, with one guest, and the sheet free-standing, with no substrate, metal film or field. Energies are static, with no zero-point or thermal terms, and with collinear spin and no spin–orbit coupling.", "search": "The learned potential PET-MAD-S 1.6 proposed the structures: it dropped the atom on up to ten spots of each face (or of one, where they're alike) and put it at 16 random places in the sheet, all within 2.4 Å of the defect's middle. The minima and tops given here were then relaxed in r²SCAN+rVV10, with every atom free and the cell fixed, the tops by a climbing elastic band. The atom was also dropped into the widest channel in r²SCAN+rVV10 itself. The path is the lowest over all those hops, which may be joined through copies by symmetry. Hops that looked far lower than the highest weren't climbed. No path was tried on which the atom stays behind in place of one of the sheet's, so a lower route may exist. The landings and the path were chosen on the coarser k-mesh. In choosing the deepest minimum, one more within 0.15 eV of the lowest was also compared on the finer one.", "lab_check": "The barriers are unchecked, as we found no measured one for a metal's passage through a known opening. Against related measurements, mostly on supported sheets or bulk crystals, r²SCAN+rVV10 missed two of our marks. Taking a top under the free atom's energy plus 0.3 eV as passable, it gave 4 of 5 reported outcomes (3 of them inferred with DFT's help), but not the only one that was blocked, Au at bilayer silica. For K on graphene it gave a binding 46% (0.46 eV) stronger, and a height just over 7% lower, than those on graphite, against marks of 25% and 7%. It met our marks on 6 bond lengths in graphene's holes (1.2% off on average; 4 are EXAFS fits of N-doped carbon powders) and on adatoms' sites and magnetism (5 of 6 right, but not Co's site).", "known_errors": "The search can miss a lower path or minimum. A second one, with other random starts and twice the effort, moved 5 of 58 random cases' barriers by over 0.1 eV: one down by 0.4 eV (53%), and four up by 8 to 14%. Another learned potential led DFT to a barrier over 0.1 eV lower in 2 of 27 (by 4 to 5%), and to such a deeper minimum in 1 of 28 (by 7% of its binding). Cells about twice as large moved 10 barriers by 0.05 eV on average (1.5% of their mean, but 45% of the smallest), and their binding energies by up to 7%, though the cases that depend most on the k-mesh weren't among them. In 4 cases VASP, on the same structures, differed by up to 0.02 eV in the barrier (at most 8%) and up to 0.13 eV in the binding energy (29% of that one).", "definitions": "A minimum counts if the guest has pulled none of the sheet's atoms from its place and lies within 3.2 Å of the defect's axis, or else only where no other was found. A landing is the lowest such one that an atom dropped from that side relaxed into, which can lie within the sheet, or at which the proposed paths stopped at over 2.1 Å from the middle on that side, if the way from there has the same top. A barrier is the path's top over that landing, so it leaves out the energy to get away again afterwards. The binding energy is the free atom's and the empty sheet's, less that of the deepest minimum that counts, which needn't lie on the path. A height is over the sheet's middle plane, as that lies about the atom. The solid metal is Mn started in its antiferromagnetic γ form, which in r²SCAN+rVV10 slides to bcc.", "empty_sheet": {"cell": "W26S51", "unstrained_lattice_constant_A": 3.17, "faces_are_alike": false, "widest_straight_channel_radius_to_the_nuclei_A": 1.7, "cell_moment_muB": {"r²SCAN+rVV10": 0.0, "HSE06+rVV10": 0.0, "rev-vdW-DF2": 0.0, "RPBE": 0.0}, "highest_filled_and_lowest_empty_level_from_the_upper_vacuum_eV": {"r²SCAN+rVV10": [-5.67, -4.69], "HSE06+rVV10": [-5.92, -4.55]}, "about": "This is the lowest form that was found from starts near the plain cut. One whose atoms have hopped to other sites could be lower.", "largest_move_as_the_opening_relaxed_A": 2.45, "rebuilt": "Its lowest form that was found, which is used here, has moved one S from a height of -1.6 to 0.8 Å."}, "free_atom_moment_muB": {"r²SCAN+rVV10": 5.0, "HSE06+rVV10": 5.0, "rev-vdW-DF2": 5.0, "RPBE": 5.0}, "outcome": "From above the atom relaxes as far as it does from below, so no barrier was found on the way in. What holds it back is the depth of its minimum. From below, another drop stopped further out, at a height of -3.0 Å and 2.6 eV higher in r²SCAN+rVV10, and the hop in from there wasn't climbed. In r²SCAN+rVV10 the opening holds the atom 3.9 eV more tightly than the perfect sheet does, so getting away costs more than passing.", "energies": {"barrier_from_above_eV": {"r²SCAN+rVV10": 0.0}, "barrier_from_below_eV": {"r²SCAN+rVV10": 0.0}, "binding_energy_eV": {"r²SCAN+rVV10": 4.53, "HSE06+rVV10": 3.8, "rev-vdW-DF2": 4.88, "RPBE": 4.35}, "deepest_minimum_over_the_solid_metal_eV": {"r²SCAN+rVV10": -1.07}, "deepest_minimum_over_an_adatom_on_the_perfect_sheet_eV": {"r²SCAN+rVV10": -3.9, "HSE06+rVV10": -3.47, "rev-vdW-DF2": -4.44, "RPBE": -4.4}}, "agreement": {"binding_energy": "The 4 functionals span 1.08 eV (24% of r²SCAN+rVV10's value), and agree on the sign."}, "landing_from_above": {"height_A": -0.26, "nearest_neighbours_A": {"S": [2.27, 2.27, 2.27], "W": [3.05, 3.05, 3.13, 3.14, 3.14, 3.14]}, "guest_hirshfeld_moment_muB": 3.16, "guest_bader_charge_e": 0.84, "largest_move_of_a_sheet_atom_A": 0.67, "cell_moment_muB": {"r²SCAN+rVV10": 1.0, "HSE06+rVV10": 1.0, "rev-vdW-DF2": 1.0, "RPBE": 1.0}, "highest_filled_and_lowest_empty_level_from_the_upper_vacuum_eV": {"r²SCAN+rVV10": [-5.69, -5.38], "HSE06+rVV10": [-5.87, -5.37]}}, "landing_from_below": {"height_A": -0.26, "nearest_neighbours_A": {"S": [2.27, 2.27, 2.27], "W": [3.05, 3.05, 3.13, 3.14, 3.14, 3.14]}, "guest_hirshfeld_moment_muB": 3.16, "guest_bader_charge_e": 0.84, "largest_move_of_a_sheet_atom_A": 0.67, "cell_moment_muB": {"r²SCAN+rVV10": 1.0, "HSE06+rVV10": 1.0, "rev-vdW-DF2": 1.0, "RPBE": 1.0}, "highest_filled_and_lowest_empty_level_from_the_upper_vacuum_eV": {"r²SCAN+rVV10": [-5.69, -5.38], "HSE06+rVV10": [-5.87, -5.37]}}, "structures": {"about": "Cartesian positions in Å, from r²SCAN+rVV10, of the guest and of 24 of the sheet's atoms about its way.", "cell": [[14.265, 8.236, 0.0], [-14.265, 8.236, 0.0], [0.0, 0.0, 17.0]], "empty": ["W 3.17 0.02 -0.01", "S 4.71 -0.87 1.56", "S 4.72 -0.92 -1.58", "S -2.96 1.71 1.44", "S -3.17 1.83 -1.69", "S 1.16 -0.67 0.84", "W -1.57 2.78 -0.19", "S 0.06 1.61 -1.25", "S -1.55 4.51 1.47", "W 1.62 2.80 -0.10", "S 3.09 1.85 1.53", "S 3.17 1.78 -1.62", "S 1.56 4.56 1.51", "W -1.62 -2.80 -0.10", "S -0.05 -3.60 1.53", "S 0.05 -3.64 -1.62", "W 1.57 -2.75 -0.01", "S 3.10 -3.64 1.56", "S 3.16 -3.63 -1.58", "S -3.17 -3.63 1.51", "S -3.15 -3.70 -1.64", "S -4.68 -0.91 1.47", "W -3.19 -0.04 -0.19", "S -1.36 -0.86 -1.25"], "landing_from_above": ["Mn 0.04 -0.02 -0.23", "W 3.08 -0.04 0.03", "S 4.69 -0.88 1.58", "S 4.66 -0.93 -1.54", "S -2.97 1.72 1.44", "S -3.14 1.81 -1.66", "S 1.34 -0.77 1.48", "W -1.50 2.72 -0.16", "S 0.05 1.73 -1.67", "S -1.52 4.48 1.47", "W 1.53 2.74 -0.12", "S 3.05 1.83 1.51", "S 3.13 1.74 -1.59", "S 1.54 4.52 1.49", "W -1.61 -2.69 -0.12", "S -0.06 -3.56 1.51", "S 0.05 -3.58 -1.59", "W 1.58 -2.64 0.03", "S 3.10 -3.63 1.58", "S 3.14 -3.57 -1.54", "S -3.15 -3.59 1.49", "S -3.14 -3.67 -1.65", "S -4.64 -0.93 1.47", "W -3.10 -0.06 -0.16", "S -1.47 -0.91 -1.67"], "landing_from_below": ["Mn 0.04 -0.02 -0.23", "W 3.08 -0.04 0.03", "S 4.69 -0.88 1.58", "S 4.66 -0.93 -1.54", "S -2.97 1.72 1.44", "S -3.14 1.81 -1.66", "S 1.34 -0.77 1.48", "W -1.50 2.72 -0.16", "S 0.05 1.73 -1.67", "S -1.52 4.48 1.47", "W 1.53 2.74 -0.12", "S 3.05 1.83 1.51", "S 3.13 1.74 -1.59", "S 1.54 4.52 1.49", "W -1.61 -2.69 -0.12", "S -0.06 -3.56 1.51", "S 0.05 -3.58 -1.59", "W 1.58 -2.64 0.03", "S 3.10 -3.63 1.58", "S 3.14 -3.57 -1.54", "S -3.15 -3.59 1.49", "S -3.14 -3.67 -1.65", "S -4.64 -0.93 1.47", "W -3.10 -0.06 -0.16", "S -1.47 -0.91 -1.67"]}, "run_times": ["relaxation with r²SCAN+rVV10 in our DFT code (3 atoms): 5 s on 8 vCPUs (AMD EPYC).", "starting structures, relaxed by the learned potential PET-MAD-S 1.6 (77 atoms): 60 s on 4 vCPUs (AMD EPYC).", "r²SCAN+rVV10 relaxations in our DFT code, with searches for lower electronic states, 32 runs (77 to 78 atoms): 67 to 669 s each on 16 vCPUs (AMD EPYC).", "a search for resting places and paths, by the learned potential PET-MAD-S 1.6 (78 atoms): 208 s on 8 vCPUs (Intel Xeon).", "single points in our DFT code, with searches for lower electronic states, by r²SCAN+rVV10, rev-vdW-DF2, RPBE, 5 runs (1 to 78 atoms): 38 to 758 s each on 16 vCPUs (AMD EPYC, AMD EPYC 9755).", "HSE06+rVV10 single point in our DFT code, started from r²SCAN+rVV10's, with searches for lower electronic states, 4 runs (1 to 78 atoms): 14 to 37 s each on one H200.", "r²SCAN+rVV10 relaxation of the solid metal in our DFT code (2 atoms): 13 s on 8 vCPUs (AMD EPYC)."]}